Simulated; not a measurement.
{"formula": "AgBi4F13", "space_group": "I-4", "property": "point defect", "of": {"defect": "interstitial H"}, "method": {"name": "DD-RSH-CAM supercell at one k-point, with the atoms held where r²SCAN left them after a search in PBEsol, and corrected for its size", "program": "VASP 6.6.1, with our DFT code for the band gap and the permittivities, and pydefect 0.10.1 for the correction", "known_error": "Hydrogen's levels were 0.13 eV from measured ones on average in eight semiconductors, though in wide gaps it came out deep where a shallow state is also seen."}, "notes": ["Charges from +1 to −1 were calculated, in a supercell of 72 atoms whose images lie 10.9 Å apart. There, at one mean-value k-point, away from Γ, VASP relaxed twelve defect structures with PBEsol, and then, with r²SCAN, the best at each charge that the defect held. A relaxation stops, often at its first step in the second functional, once it is predicted to gain under 4 meV more in the first or 8 meV in the second, and that gain is counted. One that runs out of steps may have up to 50 meV left. The size correction (after Kumagai and Oba) uses a static permittivity of 20 to 36 by axis.", "Only its likeliest places were calculated, so a lower one may have been missed. Only the nearest neighbours are listed, so longer bonds may be left out.", "In our tests on seven alkali halides, DD-RSH-CAM's gap was within 0.45 eV of the measured one in five, and 0.8 and 1.3 eV too wide in the two fluorides. So this gap may be too wide, and levels may lie nearer one edge or both than is given.", "The remaining notes are on the crystal's structure and ground state.", "r²SCAN puts Cu's and Ag's filled d levels too high, so such a compound's gap is typically 1 to 2 eV too narrow, and can close.", "With spin–orbit coupling a gap in r²SCAN is usually too narrow, so it needn't be nearer the real one than the gap without."], "caution": "Some of these results are doubtful; see the notes after them.", "values": {"host_band_gap_eV": 7.98, "stable_charges": [1, -1], "transition_levels": [{"charges": "+1/-1", "above_valence_band_eV": 5.45, "below_conduction_band_eV": 2.53}]}, "structure": {"cell": {"a": 9.093, "c": 6.043}, "sites": [["Ag", "2a", 0, 0, 0], ["Bi", "8g", 0.0618, 0.2976, 0.5095], ["F", "2c", 0, 0.5, 0.25], ["F", "8g", 0.0665, 0.3588, 0.8935], ["F", "8g", 0.0834, 0.8588, 0.6871], ["F", "8g", 0.1204, 0.7704, 0.2765]], "relaxed_in": "r²SCAN", "starting_structure": "a guess, made by putting other elements into another crystal's structure, and relaxing or resizing it with learned potentials"}, "ground_state": {"method": "r²SCAN", "program": "our DFT code", "energy_above_hull_meV_per_atom": 0, "magnetic_order": "none"}, "notes_on_the_results": {"notes": ["VASP then ran DD-RSH-CAM on three of the defect's structures and on the perfect cell, with the atoms held. Those are the states that were stable in r²SCAN or might become so, and the hybrid hasn't tested any other charge. The valence-band top is the perfect cell's highest level, moved by r²SCAN's step from its k-point to the true top, and the gap of 8.0 eV is DD-RSH-CAM's by our DFT code. These values leave out spin–orbit coupling, which narrows the ground state's gap by 0.84 eV. DD-RSH-CAM's share of exact exchange falls from 100% at short range to 30% at long range, which is the inverse of the crystal's electronic permittivity, and is half way between at 0.3 Å.", "As the Fermi level rises through the gap, the defect's charge goes from +1 to −1. (+1/−1) lies 5.45 eV above the valence-band top and 2.53 eV below the conduction-band bottom. It takes more than one electron at once (negative U), and there the charge 0 lies 1.38 eV higher.", "Counting from the valence-band top, the study from r²SCAN's energies, in HSE06's gap of 5.7 eV, has (+1/−1) at 3.49 eV. That puts (+1/−1) 2.18 eV below HSE06's conduction-band bottom.", "At a charge of +1, it has 2 F at 1.10 to 1.17 Å. At a charge of −1, it has 1 Ag at 1.88 Å, 1 Bi at 1.91 Å and 1 F at 2.27 Å.", "At a charge of −1, DD-RSH-CAM leaves a force of 1.1 eV/Å, net of any in the perfect cell, on an atom, so that state might gain up to some tenths of an eV by relaxing."]}, "run_times": {"this_property": ["Our DFT code, r²SCAN DFPT permittivity and Born charges with their ground state (18 atoms, 45 k-points, further k-points of its own for the field's response): 14 s on 16 vCPUs (AMD EPYC).", "Our DFT code, RPA@r²SCAN dielectric matrix at one q-point with its ground state (18 atoms, 3 k-points, 1,042 empty bands, 150 eV screening cutoff): 42 s on 16 vCPUs (Intel Xeon).", "Our DFT code, DD-RSH-CAM single point (18 atoms, 3×3×3 k-mesh): 60 s on 16 vCPUs (Intel Xeon).", "Our DFT code, DD-RSH-CAM's screened stand-in single point with band energies (18 atoms, 3×3×3 k-mesh, bands at 3 k-points): 85 s on 16 vCPUs (Intel Xeon).", "Our DFT code, r²SCAN single point (18 atoms, 45 k-points): 11 s on 4 vCPUs (AMD EPYC).", "Our DFT code, HSE06 single point with band energies (18 atoms, 3×3×3 k-mesh, bands at 3 k-points): 54 s on 16 vCPUs (AMD EPYC).", "Our DFT code, r²SCAN single point with band energies (18 atoms, 5×5×5 k-mesh, bands at 4 k-points): 29 s on 4 vCPUs (Intel Xeon).", "Our DFT code, r²SCAN DFPT Γ-point phonons, permittivity and Born charges with their ground state (18 atoms, 45 k-points, further k-points of its own for the field's response): 49 s on 16 vCPUs (AMD EPYC).", "pydefect, finite-size charge corrections, 14 runs: 2 to 3 s each on 4 vCPUs, summing to 29 s.", "Its runs, timed or not, include those on the perfect crystal, and the semilocal search for the defect's structures."]}}